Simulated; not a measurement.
{"step": "Al(CH3CH(CH2)CH3)(hfac)* → Al(CH3CH(CH2)CH3)* + hfac*", "abbreviations": {"CH3CH(CH2)CH3": "isobutyl, C4H9", "hfac": "hexafluoroacetylacetonate, C5HO2F6"}, "face": "θ-CuAl₂(101)", "about": "Part of a network of reactions for the thermal atomic layer deposition of CuAl2 on itself. The slab was cut from the crystal at rev-vdW-DF2's lattice (a = 6.044, c = 4.870 Å), and is 6.3 Å thick, with its lowest 42% of atoms held and Al and Cu outermost. In rev-vdW-DF2 its surface energy is 20% above that of the lowest face that was tried, (001), at chemical potentials midway between those of the film's equilibria with its two neighbouring solids. In rev-vdW-DF2's tests of this slab with Cl, CO and an adatom, a finer k-mesh than the energies' moved an energy of adsorption by up to 0.03 eV (2.5%), a wider cell (where the site was the same) by 0.01 eV (1.1%), and more held layers by 0.11 eV (10.4%), where the percentages are of those energies' mean size. By rev-vdW-DF2's static energies this ending would take up more Al even at the film's Al-poor limit, so a lone fragment here binds to a face that would probably be partly covered. The film is taken to be this form of the crystal, though it may grow in another, or be amorphous.", "method": "Plane-wave PAW DFT in our DFT code. rev-vdW-DF2 made the structures and vibrations, from starts that learned potentials proposed, and r²SCAN+rVV10, optB88-vdW and RPBE are single points on those structures. optB88-vdW is close kin to rev-vdW-DF2, so their agreement shows little, and RPBE has no dispersion, so it binds large fragments too weakly. A star marks what is adsorbed. Each fragment is alone in its cell on a clean face, where a film that grows is crowded and rough. Energies are electronic, with no zero-point energy unless they say so. The slab is Al64Cu32, with its lowest 40 atoms held, in a cell of 1.88 nm² by 25 Å, with a dipole correction. Its k-mesh is 2×2 shifted for structures and 2×2 shifted for energies, which are extrapolated from a Gaussian smearing of 0.2 eV. Each energy had a search for lower electronic states. rev-vdW-DF2's also tested for a magnet, and the other methods have spin only where it found one. Wavenumbers are with the slab held still, so by the reduced mass the stretch of a bond to one of its atoms is too low, by up to about half where that atom is much the lighter. Reactants and products are each at their lowest found, and apart, from runs that aren't among those timed here. Atoms count as bonded within 1.22 times the sum of their covalent radii plus 0.1 Å, and hollows of different stacking aren't told apart.", "search": "The learned potential PET-MAD began 32 scans, and refined the lowest, which it also tried at 24 other places. Another learned potential climbed from 32 copies of the lowest tops. DFT tried 4 of the lowest paths, and a lower one may exist. Moves between sites and conformers are taken to be faster than the step. One calculator jumped between all these structures, which is the likely cause of any warning on its trajectory's energy.", "known_errors": ["Against 15 barriers of small molecules on Ru, Rh, Ir and NiAl, derived from measurements (three are those of functionals that match molecular beams, one of them RPBE), the mean absolute error was 0.41 eV (46% of the mean size) in rev-vdW-DF2, 0.50 (55%) in r²SCAN+rVV10, 0.35 (39%) in optB88-vdW and 0.16 (18%) in RPBE. On average rev-vdW-DF2 put the 7 from the gas 0.56 eV (77%) too low, the 5 splittings on the surface 0.29 eV (31%) too low and the 3 recombinations 0.28 eV (22%) too high. In rev-vdW-DF2, 29 differences between them of over 0.2 eV (0.87 on average) were 58% off, and 86% had the right sign. So rev-vdW-DF2 missed our pass mark (0.2 eV and 25%, with differences under 50% off and 85% right in sign). RPBE met it. Trends between faces are barely tested. No measured case had a halogen, a precursor or a large ligand, or was on Mo or a silicide.", "In all 26 whole reactions that were checked against tabulated enthalpies (of metal halides, carbonyls and RuO₄), all four methods put the way from the gaseous precursor to the film too far uphill, by a mean 1.6 to 1.9 eV a molecule (47% to 57% of the mean size). Their spread doesn't show this error, and how it's shared among the steps is unknown.", "A random 162 steps were searched again on PET-MAD alone, about three times as hard and from another seed. In rev-vdW-DF2 its top was over 0.1 eV lower (about 14% of a typical barrier) in 24, and that much higher in 11. Only 10 of the lower ones were converged saddles that lead to the products, and those were at most 0.5 eV lower.", "As a test of the program alone, VASP made r²SCAN+rVV10 single points on the same structures for 1099 steps of smaller fragments without spin. Its barriers differed from our DFT code's by a mean 0.004 eV (0.6% of their mean size), and by at most 0.03."], "outcome": "The top is a saddle that was converged on DFT's forces, with a negative curvature along its mode. DFT relaxations from its two sides gave the structures before and after it. Those could stop at 0.05 eV/Å, so either may be a shelf and no true minimum.", "top_above_the_reactants_eV": {"rev-vdW-DF2": 1.33, "r²SCAN+rVV10": 1.4, "optB88-vdW": 1.39, "RPBE": 1.24, "range": "0.16 eV, 12% of their mean size (0.07 eV without RPBE)"}, "reaction_energy_eV": {"rev-vdW-DF2": 0.92, "r²SCAN+rVV10": 0.83, "optB88-vdW": 1.08, "RPBE": 1.03, "range": "0.25 eV, 26% of their mean size (0.25 eV without RPBE)", "signs": "agree"}, "rates": {"about": "By transition-state theory, at kT/h over the highest in free energy of the top and the two sides, with no tunnelling, diffusion or count of equivalent paths. Where two fragments meet, a constant is per site, and is to be multiplied by both coverages. The adsorbate's atoms vibrate harmonically on a rigid slab, with imaginary modes and those under 50 cm⁻¹ raised to that, which understates the entropy of what is loosely bound.", "°C": [200, 300, 400], "forward": {"rev-vdW-DF2_zero_point_change_to_the_top_eV": -0.04, "rev-vdW-DF2_prefactor_over_the_top_at_300_°C_per_s": "2.4e+13", "log10_rate_constant_per_s": {"rev-vdW-DF2": [-0.4, 2.0, 3.8], "r²SCAN+rVV10": [-1.1, 1.5, 3.3], "optB88-vdW": [-1.1, 1.5, 3.3], "RPBE": [0.5, 2.8, 4.5], "range": [1.6, 1.3, 1.2], "range_without_RPBE": [0.7, 0.5, 0.5]}}, "backward": {"rev-vdW-DF2_zero_point_change_to_the_top_eV": 0.0, "rev-vdW-DF2_prefactor_over_the_top_at_300_°C_per_s": "9.5e+12", "log10_rate_constant_per_s": {"rev-vdW-DF2": [8.5, 9.3, 9.9], "r²SCAN+rVV10": [6.9, 8.0, 8.7], "optB88-vdW": [9.6, 10.2, 10.7], "RPBE": [10.7, 11.1, 11.4], "range": [3.8, 3.1, 2.7], "range_without_RPBE": [2.7, 2.2, 2.0]}}}, "in_rev-vdW-DF2": {"apart": {"Al(CH3CH(CH2)CH3)(hfac)*": "Al to 2 Al and 1 Cu; O to 1 Al (×2); C to 1 Al", "Al(CH3CH(CH2)CH3)*": "Al to 5 Al and 1 Cu", "hfac*": "O to 1 Al; C to 1 Cu; C to 1 Al; O to 2 Al; F to 1 Al"}, "along_the_path": {"before": {"eV_against_the_top_on_the_structures_mesh": -1.17, "parting_Al1–O15_Å": 1.88, "bonded": "Al to 2 Al and 1 Cu; O to 1 Al (×2); C to 1 Al"}, "top": {"eV_against_the_top_on_the_structures_mesh": 0.0, "parting_Al1–O15_Å": 3.16, "bonded": "Al to 2 Al and 1 Cu; O to 1 Al (×2); C to 1 Al"}, "after": {"eV_against_the_top_on_the_structures_mesh": -0.16, "parting_Al1–O15_Å": 5.22, "bonded": "Al to 5 Al and 1 Cu; O to 1 Al (×2); C to 1 Al"}}, "at_the_top": {"bonds_to_the_slab_Å": {"Al1–Cu(s)": [2.47], "Al1–Al(s)": [2.65, 2.87], "O15–Al(s)": [1.75], "C16–Al(s)": [2.19], "O20–Al(s)": [1.77]}, "own_bonds_Å": {"Al1–C2": 1.98, "C2–C5": 1.54, "C5–C7": 1.53, "C5–C11": 1.53, "O15–C16": 1.4, "C16–C17": 1.48, "C17–C19": 1.37, "C19–O20": 1.35, "C19–C21": 1.52, "C21–F22": 1.37, "C21–F23": 1.35, "C21–F24": 1.36, "C16–C25": 1.52, "C25–F26": 1.36, "C25–F27": 1.36, "C25–F28": 1.36}, "bader_charge_e": -1.79, "bader_charges_e": {"Al1": 1.24, "C2": -0.68, "C5": 0.09, "C7": 0.02, "C11": 0.02, "O15": -1.32, "C16": 0.12, "C17": -0.05, "C19": 0.56, "O20": -1.34, "C21": 1.71, "F22": -0.65, "F23": -0.64, "F24": -0.62, "C25": 1.69, "F26": -0.62, "F27": -0.65, "F28": -0.65}, "work_function_eV": {"clean": 4.58, "with_it": 4.78}, "d_band_centre_of_the_bonded_atoms_when_clean_eV": -3.3, "largest_move_of_a_slab_atom_Å": 0.72, "wavenumbers_cm-1": "36 38 42 44 48 53 55 60 62 72 89 92 114 130 138 148 191 209 232 247 255 277 303 310 340 342 363 380 388 456 477 483 495 514 550 576 602 615 624 643 679 724 783 790 864 875 897 942 949 959 994 1002 1024 1040 1054 1073 1098 1139 1162 1163 1168 1178 1227 1284 1309 1342 1348 1364 1382 1425 1435 1441 1451 1566 2874 2897 2902 2910 2958 2969 2979 3001 3011 3080", "structure_Å": "Al1 0.00 0.00 1.37; C2 0.32 -0.08 3.32; H3 0.80 -1.06 3.48; H4 -0.70 -0.16 3.74; C5 1.10 1.05 4.01; H6 0.99 0.89 5.11; C7 0.51 2.42 3.69; H8 -0.57 2.47 3.92; H9 1.01 3.22 4.25; H10 0.63 2.65 2.61; C11 2.59 0.99 3.68; H12 2.75 1.14 2.60; H13 3.14 1.78 4.22; H14 3.03 0.02 3.95; O15 0.23 -3.15 1.42; C16 0.94 -4.33 1.68; C17 2.33 -4.16 2.12; H18 2.75 -5.04 2.61; C19 3.18 -3.09 2.07; O20 2.94 -1.85 1.59; C21 4.49 -3.16 2.85; F22 5.50 -2.53 2.18; F23 4.90 -4.42 3.11; F24 4.36 -2.51 4.04; C25 0.18 -5.13 2.73; F26 0.18 -4.53 3.96; F27 -1.13 -5.29 2.40; F28 0.71 -6.38 2.91; Al(s) 0.87 -0.56 -1.07; Cu(s) -1.69 -0.68 -0.30; Al(s) -1.72 1.82 -0.03; Al(s) -0.71 -2.86 -0.03; Al(s) 1.13 -5.41 -0.23; Al(s) 3.44 -1.29 -0.01"}}, "notes": ["Whatever has over nine atoms other than H is in a wider cell than the rest. Each energy is taken against its own cell's clean slab."], "doubts": ["Some of these results are doubtful; see the notes after them."], "notes_on_the_results": {"doubts": ["hfac* moves an atom of the slab by 0.81 Å, so it doesn't simply lie on the face as that was cut.", "On a rigid slab the saddle has no imaginary mode, so its lowest one is left out of the rates."]}, "run_times": ["a search for a fragment's poses with the learned potential PET-MAD (124 atoms): 2,086 s on 16 vCPUs (Intel Xeon).", "a search for a step's saddles with the learned potential PET-MAD (124 atoms): 2,126 s on 16 vCPUs (Intel Xeon).", "rev-vdW-DF2 search for a saddle and its ends in our DFT code, with the learned potential PET-MAD choosing the steps, 2 runs (124 atoms): 1,306 to 2,418 s each on 16 vCPUs (AMD EPYC, Intel Xeon).", "rev-vdW-DF2 relaxation of a slab in our DFT code (96 atoms): 142 s on 16 vCPUs (Intel Xeon).", "rev-vdW-DF2 single point on a slab in our DFT code, with a search for lower electronic states, 3 runs (96 to 124 atoms): 40 to 200 s each on 16 vCPUs (AMD EPYC, Intel Xeon).", "r²SCAN+rVV10 single point on a slab in our DFT code, with a search for lower electronic states, 2 runs (96 to 124 atoms): 136 to 167 s each on 16 vCPUs (AMD EPYC, Intel Xeon).", "optB88-vdW single point on a slab in our DFT code, with a search for lower electronic states, 2 runs (96 to 124 atoms): 31 to 46 s each on 16 vCPUs (AMD EPYC).", "RPBE single point on a slab in our DFT code, with a search for lower electronic states, 2 runs (96 to 124 atoms): 27 to 45 s each on 16 vCPUs (AMD EPYC, Intel Xeon).", "searches for saddles and their ends with a learned potential, and not DFT (124 atoms): 13 s on one shared H100.", "rev-vdW-DF2 force constants of an adsorbate by finite differences in our DFT code, 5 runs (124 atoms): 811 to 3,291 s each on 16 vCPUs (AMD EPYC, Intel Xeon)."]}